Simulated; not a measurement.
{"formula": "W2MnB2", "space_group": "P4/mbm", "property": "relaxed structure and formation energy", "method": {"name": "r²SCAN", "program": "our DFT code", "known_error": "On magnetic metals in our tests, it missed measured formation enthalpies by 0.08 eV per atom and volumes by 2% on average."}, "notes": ["A learned potential took the relaxation's first steps, and DFT finished it. No distortion of lower symmetry was looked for, except any that an order of spins or orbitals brings, so the crystal may be unstable against one.", "The values with spin–orbit coupling rest on a further run, with no atom moved and the spins started along c. All the others leave it out. In our tests on six compounds, our DFT code and VASP differed by 0.01 eV per atom on average in the coupling's effect on the formation energy.", "The hull is built from a list of measured and predicted phases of these elements, in the same method. Most of those were relaxed by a learned potential and then loosely by DFT, which in a few left the potential's cell as it was.", "In our tests the cohesive energies of 22 transition metals missed by 0.4 eV per atom on average, and a compound carries its elements' errors in proportion.", "The states at the Fermi level are averaged over about 0.1 eV.", "The formation energy is relative to bcc W, antiferromagnetic δ-Mn (lower in r²SCAN than its usual form) and α-rhombohedral B.", "r²SCAN can give a metal moments that are too large, or that the real one lacks, and can choose the wrong order."], "caution": "Some of these results are doubtful; see the notes after them.", "structure": {"cell": {"a": 5.789, "c": 3.165}, "sites": [["W", "4g", 0.1776, 0.6776, 0], ["Mn", "2b", 0, 0, 0.5], ["B", "4h", 0.3869, 0.8869, 0.5]], "relaxed_in": "r²SCAN", "before_relaxation": {"source": "a measured one from the Crystallography Open Database", "space_group": "P4/mbm", "cell": {"a": 5.786, "c": 3.16}, "sites": [["W", "4g", 0.18, 0.68, 0], ["Mn", "2b", 0, 0, 0.5], ["B", "4h", 0.39, 0.89, 0.5]]}}, "values": {"formation_energy_eV_per_atom": -0.431, "energy_above_hull_meV_per_atom": 0, "cohesive_energy_eV_per_atom": 6.74, "band_gap_eV": 0.0, "states_at_fermi_level_per_eV_per_atom": 0.33, "unenhanced_sommerfeld_coefficient_mJ_per_K2_per_mol_of_atoms": 0.77, "density_g_per_cm3": 13.91, "volume_Å3_per_atom": 10.61, "magnetic_order": "antiferromagnetic", "kind_of_order_is_decided_in_this_method": true, "net_moment_μB_per_formula_unit": 0.0, "formation_energy_with_spin_orbit_eV_per_atom": -0.413, "band_gap_with_spin_orbit_eV": 0.0, "states_at_fermi_level_with_spin_orbit_per_eV_per_atom": 0.34, "dimensions_of_bonding": 3, "is_polar": false, "nearest_neighbours_Å": {"B–B": 1.85, "Mn–B": 2.33, "W–B": 2.33}, "neighbours": {"W": "6 B (2 at 2.33 and 4 at 2.34 Å), 4 Mn at 2.65 Å and 7 W (1 at 2.91, 4 at 3.01 and 2 at 3.17 Å)", "Mn": "4 B at 2.33 Å and 8 W at 2.65 Å", "B": "1 B at 1.85 Å, 6 W (2 at 2.33 and 4 at 2.34 Å) and 2 Mn at 2.33 Å"}, "shortest_distances_of_other_pairs_Å": {"Mn–Mn": 3.17}, "lowest_mixture_of_other_formulas": [{"formula": "W3Mn3B4", "space_group": "Amm2", "share_of_atoms": 0.5, "formation_energy_eV_per_atom": -0.404, "structure_is_from": "Alexandria"}, {"formula": "W3MnB3", "space_group": "Cmcm", "share_of_atoms": 0.35, "formation_energy_eV_per_atom": -0.382, "structure_is_by_analogy": true}, {"formula": "W2B", "space_group": "I4/mcm", "share_of_atoms": 0.15, "formation_energy_eV_per_atom": -0.266, "structure_is_from": "the Materials Project"}], "energy_above_that_mixture_meV_per_atom": -56}, "measured": ["Measured at an unlisted temperature: a = 5.786 Å and c = 3.160 Å (Dopovidi Akademii Nauk Ukrains'koi RSR, Seriya A: Fiziko-Tekhnichni ta Matematichni Nauki, page 951, 1968; COD 1510759). The relaxed volume is 0.3% larger. In the measured cell, the relaxed fractional coordinates put every atom within 0.03 Å of its measured place.", "Measured: volume 10.58 Å³/atom (diffraction)."], "notes_on_the_results": {"notes": ["Learned potentials relaxed some other structures of this formula and put them higher, and DFT didn't calculate them, so one may still be lower. The nearest is in space group Immm, and is estimated to lie about 40 meV per atom higher.", "The relaxed crystal is itself among the listed phases, one from the Materials Project, and the Materials Project or the COD lists a sample in its space group."]}, "run_times": {"relaxation_and_ground_state": ["Our DFT code, r²SCAN single point, 12 runs: from 8 s (10 atoms, 80 k-points, spin-polarised) to 77 s (20 atoms, 256 k-points, spin-polarised, light settings) on 4 vCPUs (AMD EPYC), summing to 6.8 min.", "Our DFT code, r²SCAN single point, 12 runs (spin-polarised): from 7 s (20 atoms, 200 k-points, light settings) to 79 s (40 atoms, 200 k-points) on 16 vCPUs, summing to 3.6 min.", "Our DFT code, r²SCAN relaxation, 4 runs (spin-polarised): from 27 s (10 atoms, 350 k-points, 5 steps) to 98 s (40 atoms, 100 k-points, 5 steps) on 16 vCPUs (AMD EPYC), summing to 4.1 min.", "Our DFT code, r²SCAN single point with band energies (10 atoms, 800 k-points, bands at 256 k-points, spin-polarised): 25 s on 16 vCPUs (AMD EPYC).", "Our DFT code, r²SCAN single point with density of states (10 atoms, 225 k-points, 1,800-point k-mesh for the density of states, spin-polarised): 11 s on 16 vCPUs (AMD EPYC).", "Our DFT code, r²SCAN+SOC single point with density of states (10 atoms, 225 k-points, 1,800-point k-mesh for the density of states): 39 s on 16 vCPUs (AMD EPYC).", "Together these used 2.9 vCPU-hours."]}}